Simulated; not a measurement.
{"formula": "LaY2Mg2", "space_group": "Cmcm", "property": "electric field gradients and quadrupole couplings", "method": {"name": "r²SCAN", "program": "dft", "known_error": "In our tests on 74 crystals, none a known magnet or with a U, 83 quadrupole couplings lay typically 10% from the measured ones, but small ones can be far off, and in four salts with nearly degenerate d orbitals Fe's Mössbauer splittings were mostly 1.6 to 3 times too large."}, "notes": ["The gradients are for atoms at rest. Vzz is the tensor's principal value of largest size. A coupling is the size of eQVzz/h, for the isotope's tabulated quadrupole moment Q (Stone, IAEA, INDC(NDS)-0833, 2021). A site's number counts its element's sites in the structure's order.", "The gradients are those of the magnetic state, whose order, uneven filling of the orbitals or slight distortion can give a site a gradient or an asymmetry that the structure's symmetry forbids. Where it makes a site's atoms differ, the largest is given. An NQR line leaves out the hyperfine field of that order, which would split it."], "caution": "Some of these results are doubtful; see the notes after them.", "values": {"sites": {"La": {"Vzz_1e21_V_per_m2": 4.19, "asymmetry": 0.08, "Vzz_axis": "along a", "isotope": "139La", "quadrupole_coupling_size_MHz": 20.9, "highest_NQR_line_MHz": 4.47}, "Y1": {"Vzz_1e21_V_per_m2": 4.09, "asymmetry": 0.73}, "Y2": {"Vzz_1e21_V_per_m2": -0.9, "asymmetry": 0.65}, "Mg1": {"Vzz_1e21_V_per_m2": 0.38, "asymmetry": 0.38, "isotope": "25Mg", "quadrupole_coupling_size_MHz": 1.85, "highest_NQR_line_MHz": 0.54}, "Mg2": {"Vzz_1e21_V_per_m2": -0.37, "asymmetry": 0.87, "isotope": "25Mg", "quadrupole_coupling_size_MHz": 1.76, "highest_NQR_line_MHz": 0.476}}}, "structure": {"cell": {"a": 3.819, "b": 28.332, "c": 5.603}, "sites": [["La", "4c", 0, 0.1496, 0.25], ["Y", "4c", 0, 0.7643, 0.25], ["Y", "4c", 0, 0.9536, 0.25], ["Mg", "4c", 0, 0.3597, 0.25], ["Mg", "4c", 0, 0.5489, 0.25]], "relaxed_in": "r²SCAN", "starting_structure": "a calculated one from the Alexandria database"}, "ground_state": {"method": "r²SCAN", "program": "dft", "energy_above_hull_meV_per_atom": 26, "magnetic_order": "ferromagnetic", "kind_of_order_is_decided_in_this_method": false}, "notes_on_the_results": {"notes": ["At Y1, Y2, Mg1 and Mg2, a coarser mesh of k-points may change the gradient by up to a quarter, or by 0.04 × 10²¹ V/m² where it is small.", "Where the asymmetry is near 1, Vzz's sign and axis say little.", "The remaining notes are on the crystal's structure and ground state.", "The magnetic order is undecided, since the lowest states are too close to rank with confidence. DFT often gives a metal weak moments that the real one lacks, so this one's may not be real."]}, "run_times": {"this_property": ["r²SCAN single point with electric field gradients, 2 runs (10 atoms, spin-polarised): 88 s (720 k-points) and 3.0 min (1,875 k-points) on 16 vCPUs (AMD EPYC)."]}}